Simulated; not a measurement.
{"formula": "Sr3MoO6", "space_group": "P2_1/c", "property": "spin–orbit splittings at the band edges", "method": {"name": "r²SCAN with spin–orbit coupling", "program": "dft", "known_error": "In our tests on 11 semiconductors with no atom heavier than tellurium, r²SCAN's split-off energies were typically 5% under the measured ones (in Carrier and Wei, arXiv:cond-mat/0403409), while its gaps are usually too narrow, and its spin splittings have had only one test against measurement (Sakano et al., arXiv:1205.3005)."}, "notes": ["The bands, and so the gap, were made self-consistent with spin–orbit coupling, with no atom moved.", "The crystal has an inversion, which with time reversal keeps every level twofold, so no band's spins are split.", "Coordinates of k are in the reciprocal axes of the conventional cell.", "The remaining notes are on the crystal's structure and ground state.", "The gap in r²SCAN is typically 20 to 30% too narrow, by our tests."], "structure": {"cell": {"a": 5.81, "b": 6.068, "c": 10.153, "beta": 124.81}, "sites": [["Sr", "2a", 0, 0, 0], ["Sr", "4e", 0.2601, 0.0533, 0.7455], ["Mo", "2d", 0.5, 0, 0.5], ["O", "4e", 0.1804, 0.0461, 0.2828], ["O", "4e", 0.2761, 0.673, 0.0453], ["O", "4e", 0.3985, 0.237, 0.0645]], "relaxed_in": "r²SCAN", "starting_structure": "a calculated one from the Alexandria database"}, "values": {"r²SCAN_gap_without_the_coupling_eV": 2.7, "r²SCAN_gap_with_the_coupling_eV": 2.69, "valence_top_at": "zone-boundary point k = (0, 0.5, 0.5)", "conduction_bottom_at": "Γ", "valence_spin_splitting_meV": 0, "valence_spin_splitting_coefficient_α_eV_Å": 0, "conduction_spin_splitting_meV": 0, "conduction_spin_splitting_coefficient_α_eV_Å": 0}, "ground_state": {"method": "r²SCAN", "program": "dft", "energy_above_hull_meV_per_atom": 13, "magnetic_order": "none"}, "notes_on_the_results": {"notes": ["Without the coupling, neither edge is a threefold level that lies clear of the other bands, so no split-off energy is given.", "The remaining notes are on the crystal's structure and ground state.", "The crystal lies 13 meV per atom above another structure of this formula, one built by analogy with a form of Sr₃WO₆, in space group P1."]}, "run_times": {"this_property": ["r²SCAN+SOC single point with band energies (20 atoms, 36 k-points, with a search for the band edges): 6.4 min on 16 vCPUs (AMD EPYC)."]}}